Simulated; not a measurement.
{"formula": "Sr4CrTaO8", "space_group": "Cmmm", "property": "effective masses", "method": {"name": "r²SCAN+U without spin–orbit coupling or phonons, as the bare bands' conductivity masses, averaged over each edge's carriers at 300 K", "program": "The DFT code and BoltzTraP2 26.3.1"}, "notes": ["A carrier's mass is the harmonic mean over directions.", "The distance to the next band is the least at one k-point, among the states within 0.1 eV of the edge.", "The masses are averaged over magnetic domains.", "Spin–orbit coupling on its heavy atoms can change the masses markedly.", "The moments are held in their order, which a real crystal may have lost at 300 K. Another order, even of nearly the same energy, can halve or double a heavy mass.", "These masses can depend strongly on the U, and with the same U two codes differed by a quarter in one of our tests. Real carriers in such a crystal may hop as small polarons, which are left out.", "The remaining notes are on the crystal's structure and ground state.", "In our tests on oxides, the gap in r²SCAN with a U missed measured ones by 0.5 eV on average, and was about as often too wide as too narrow.", "r²SCAN+U can choose the wrong magnetic order, or give one to a crystal that really has none."], "caution": "Some of these results are doubtful; see the notes after them.", "structure": {"cell": {"a": 5.545, "b": 12.671, "c": 5.537}, "sites": [["Sr", "4i", 0, 0.3515, 0], ["Sr", "4j", 0, 0.145, 0.5], ["Cr", "2a", 0, 0, 0], ["Ta", "2c", 0.5, 0, 0.5], ["O", "4i", 0, 0.1602, 0], ["O", "4j", 0, 0.3404, 0.5], ["O", "8o", 0.2501, 0, 0.2513]], "relaxed_in": "r²SCAN+U (U = 1 eV on Cr)", "starting_structure": "a guess, made by putting other elements into another crystal's structure, and relaxing or resizing it with learned potentials"}, "values": {"electron_mass_mₑ": 1.5, "electron_masses_by_direction_mₑ": {"along a": 0.98, "along c": 1.0, "along b": 34}, "electron_density_of_states_mass_mₑ": 3.0, "effective_density_of_conduction_states_at_300_K_per_cm3": 1.3e+20, "distance_to_the_next_conduction_band_of_its_spin_eV": 0.04, "hole_mass_mₑ": 9.0, "hole_masses_by_direction_mₑ": {"along b": 5.0, "along a": 9.4, "along c": 34}, "hole_density_of_states_mass_mₑ": 8.8, "effective_density_of_valence_states_at_300_K_per_cm3": 6.6e+20, "distance_to_the_next_valence_band_of_its_spin_eV": 0.0}, "ground_state": {"method": "r²SCAN+U", "program": "dft", "energy_above_hull_meV_per_atom": 0, "magnetic_order": "antiferromagnetic"}, "notes_on_the_results": {"notes": ["The magnetic cell is twice as large as the crystal's primitive cell. That folds the bands, so the next band can be the same one, brought from another wavevector."], "on_the_method": {"known_error": "We have no test on magnets or on bands as narrow as its holes', whose masses depend strongly on the functional and the U, and whose real carriers often hop as small polarons."}}, "run_times": {"this_property": ["r²SCAN+U single point with band energies, 6 runs (28 atoms, 128 k-points, spin-polarised): from 40 s (bands at 44 k-points) to 2.3 min (bands at 278 k-points) on 16 vCPUs (AMD EPYC), summing to 10 min.", "BoltzTraP2, band interpolation and Boltzmann transport (28 atoms, 16 bands, 596 irreducible k-points): 39 s on 4 vCPUs (AMD EPYC).", "Together these used 2.8 vCPU-hours."]}}